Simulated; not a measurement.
{"formula": "GaAlP2", "space_group": "R3m", "property": "point defect", "of": {"defect": "P on Ga's site"}, "method": {"name": "DD-RSH-CAM supercell at one k-point, with the atoms held where r²SCAN left them after a search in PBEsol, and corrected for its size", "program": "VASP 6.6.1, with our DFT code for the band gap and the permittivities, and pydefect 0.10.1 for the correction", "known_error": "This sort of defect wasn't checked systematically, but donors' levels deeper than 0.1 eV were 0.4 eV from measured ones on average, and anion vacancies' 0.2 eV."}, "notes": ["Charges from +2 to −2 were calculated, in a supercell of 48 atoms whose images lie 10.2 Å apart. There, at one mean-value k-point, away from Γ, VASP relaxed 16 defect structures with PBEsol, and then, with r²SCAN, the best at each charge that the defect held. A relaxation stops, often at its first step in the second functional, once it is predicted to gain under 4 meV more in the first or 8 meV in the second, and that gain is counted. One that runs out of steps may have up to 50 meV left. The size correction (after Kumagai and Oba) uses a static permittivity of 10.4 to 10.5 by axis.", "Only the nearest neighbours are listed, so longer bonds may be left out.", "The remaining notes are on the crystal's structure and ground state.", "The gap in r²SCAN is typically 20 to 30% too narrow, by our tests."], "caution": "Some of these results are doubtful; see the notes after them.", "values": {"host_band_gap_eV": 2.37, "stable_charges": [2, 1, 0, -1], "transition_levels": [{"charges": "+2/+1", "above_valence_band_eV": 1.32, "below_conduction_band_eV": 1.06}, {"charges": "+1/0", "above_valence_band_eV": 1.41, "below_conduction_band_eV": 0.96}, {"charges": "0/-1", "above_valence_band_eV": 2.29, "below_conduction_band_eV": 0.08}]}, "structure": {"cell": {"a": 3.866, "c": 18.936}, "sites": [["Ga", "3a", 0, 0, 0], ["Al", "3a", 0, 0, 0.4997], ["P", "3a", 0, 0, 0.125], ["P", "3a", 0, 0, 0.6249]], "relaxed_in": "r²SCAN", "starting_structure": "a guess, made by putting other elements into another crystal's structure, and relaxing or resizing it with learned potentials"}, "ground_state": {"method": "r²SCAN", "program": "our DFT code", "energy_above_hull_meV_per_atom": 3, "magnetic_order": "none"}, "notes_on_the_results": {"notes": ["VASP then ran DD-RSH-CAM on five of the defect's structures and on the perfect cell, with the atoms held. Those are the states that were stable in r²SCAN or might become so, and the hybrid hasn't tested any other charge. The valence-band top is the perfect cell's highest level, moved by r²SCAN's step from its k-point to the true top, and the gap of 2.4 eV is DD-RSH-CAM's by our DFT code. DD-RSH-CAM's share of exact exchange falls from 100% at short range to 12% at long range, which is the inverse of the crystal's electronic permittivity, and is half way between at 0.4 Å.", "As the Fermi level rises through the gap, the defect's charge goes from +2 to +1, then 0, then −1. (+2/+1) lies 1.32 eV above the valence-band top and 1.06 eV below the conduction-band bottom. (+1/0) lies 1.41 eV above the valence-band top and 0.96 eV below the conduction-band bottom. (0/−1) lies 2.29 eV above the valence-band top and 0.08 eV below the conduction-band bottom.", "Counting from the valence-band top, the study from r²SCAN's energies, in HSE06's gap of 2.3 eV, has (+2/+1) at 1.13 eV; (+1/0) at 1.34 eV; (0/−1) at 2.10 eV. That puts (+2/+1) 1.13 eV, (+1/0) 0.92 eV and (0/−1) 0.16 eV below HSE06's conduction-band bottom.", "At a charge of +2, it has 4 P at 2.25 Å, where Ga had 4 P at 2.37 Å. At a charge of +1, with one unpaired electron and 66% of the atoms' spin on three P, it has 4 P at 2.31 to 2.38 Å, where Ga had 4 P at 2.37 Å. At a charge of 0, it has 3 P at 2.24 Å, where Ga had 4 P at 2.37 Å (of which 1 P is now 3.52 Å away), and lies 1.2 Å off the site. At a charge of −1, with one unpaired electron and 59% of the atoms' spin on two P, it has 3 P at 2.27 to 2.36 Å, where Ga had 4 P at 2.37 Å (of which 1 P is now 3.34 Å away), and lies 1.0 Å off the site.", "The charge +1 is stable by only 0.04 eV, which is within this method's error, so it may not be stable at all. The level (0/−1) lies so near the conduction-band bottom that the charge −1 may not be stable."]}, "run_times": {"this_property": ["Our DFT code, r²SCAN DFPT permittivity and Born charges with their ground state (4 atoms, 196 k-points, further k-points of its own for the field's response): 19 s on 4 vCPUs (AMD EPYC).", "Our DFT code, RPA@r²SCAN dielectric matrix at one q-point with its ground state (4 atoms, 4 k-points, 733 empty bands, 150 eV screening cutoff): 6 s on 4 vCPUs (AMD EPYC).", "Our DFT code, DD-RSH-CAM single point (4 atoms, 108 k-points): 11 s on 16 vCPUs (AMD EPYC).", "Our DFT code, DD-RSH-CAM's screened stand-in single point with band energies (4 atoms, 108 k-points, bands at 1 k-point): 16 s on 16 vCPUs (AMD EPYC).", "Our DFT code, r²SCAN single point (4 atoms, 108 k-points): 4 s on 4 vCPUs (AMD EPYC).", "Our DFT code, HSE06 single point with band energies (4 atoms, 108 k-points, bands at 1 k-point): 13 s on 16 vCPUs (AMD EPYC).", "Our DFT code, r²SCAN single point with band energies (4 atoms, 256 k-points, bands at 4 k-points): 3 s on 4 vCPUs (AMD EPYC).", "Our DFT code, r²SCAN DFPT Γ-point phonons, permittivity and Born charges with their ground state (4 atoms, 196 k-points, further k-points of its own for the field's response): 23 s on 4 vCPUs (AMD EPYC).", "pydefect, finite-size charge corrections, 20 runs: 1 to 3 s each on 4 vCPUs, summing to 34 s.", "Its runs, timed or not, include those on the perfect crystal, and the semilocal search for the defect's structures."]}}